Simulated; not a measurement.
{"formula": "CaCo2Mn4O12", "space_group": "P1", "property": "magnetic ordering temperature, exchange couplings and magnons", "method": {"name": "r²SCAN+U+rVV10 (U = 2.3 eV on Co and 1.7 eV on Mn) fit to collinear orders' energies, with a classical Monte Carlo", "program": "The DFT code and UppASD 6.0.2", "known_error": "On oxides and fluorides with a U it was mostly too low, and came within a quarter of the measured ordering temperature for 7 of 9 in our first test but only 1 of 11 in a second, where it gave 0.1 to 2 times the measured one, and it was far too high for a ferromagnetic iodide."}, "notes": ["These values belong to the calculated collinear order, which may well not be the real one, and another order would have others.", "The couplings are from the energies of collinear orders, with the relaxed crystal held. 93 runs were made, in cells of up to 38 atoms. The k-meshes have 24 to 60 points.", "The Curie–Weiss temperature is much rougher than an ordering temperature, and can have the wrong sign where couplings compete.", "A coupling's neighbours are the number of such pairs that an atom of its first site has, on average.", "With the same couplings, quantum spins S would have mean-field and Curie–Weiss temperatures (S + 1)/S times as large as these classical ones.", "With a U the couplings and magnons may still be too strong. Classical spins order too low, which can hide that in the temperature.", "An element's sites are numbered as they come in the structure.", "The remaining notes are on the crystal's structure and ground state.", "In our tests on oxides, the gap in r²SCAN with a U missed measured ones by 0.5 eV on average, and was about as often too wide as too narrow.", "r²SCAN+U+rVV10 can choose the wrong magnetic order, or give one to a crystal that really has none."], "caution": "Some of these results are doubtful; see the notes after them.", "structure": {"cell": {"a": 4.897, "b": 4.9, "c": 10.028, "alpha": 80.64, "beta": 84.84, "gamma": 59.98}, "sites": [["Ca", "1a", 0.0059, 0.0043, -0.0018], ["Co", "1a", 0.3348, 0.7696, 0.7226], ["Co", "1a", 0.6769, 0.9152, 0.2735], ["Mn", "1a", 0.0118, 0.2484, 0.2783], ["Mn", "1a", 0.3464, 0.579, 0.2783], ["Mn", "1a", 0.6653, 0.1059, 0.718], ["Mn", "1a", 0.9998, 0.4408, 0.718], ["O", "1a", 0.0167, 0.615, 0.1722], ["O", "1a", 0.0092, 0.8842, 0.3704], ["O", "1a", 0.3359, 0.4685, 0.6253], ["O", "1a", 0.3278, 0.0742, 0.8239], ["O", "1a", 0.3399, 0.9478, 0.1716], ["O", "1a", 0.3424, 0.2174, 0.3709], ["O", "1a", 0.6695, 0.802, 0.6253], ["O", "1a", 0.6718, 0.3974, 0.8246], ["O", "1a", 0.6839, 0.2804, 0.1723], ["O", "1a", 0.6759, 0.5506, 0.3709], ["O", "1a", 1.0023, 0.1355, 0.6258], ["O", "1a", 0.9951, 0.7417, 0.824]], "relaxed_in": "r²SCAN+U+rVV10 (U = 2.3 eV on Co and 1.7 eV on Mn)", "starting_structure": "a calculated one from the Alexandria database"}, "values": {"curie_temperature_K": null, "mean_field_temperature_K": 39, "curie_weiss_temperature_K": 39, "model_keeps_the_order": null, "magnon_bandwidth_meV": null, "mean_spins_with_what_they_induce_μB": {"Mn1": 3.0, "Mn2": 3.0, "Mn3": 3.0, "Mn4": 3.0}, "chief_couplings": [{"pair": "Mn1–Mn2", "distance_Å": 2.82, "neighbours": 1, "J_meV": 2.64}, {"pair": "Mn1–Mn2", "distance_Å": 2.82, "neighbours": 1, "J_meV": 2.63}, {"pair": "Mn1–Mn2", "distance_Å": 2.84, "neighbours": 1, "J_meV": 3.35}, {"pair": "Mn1–Mn2", "distance_Å": 5.65, "neighbours": 1, "J_meV": -1.69}, {"pair": "Mn3–Mn4", "distance_Å": 2.82, "neighbours": 1, "J_meV": 2.66}, {"pair": "Mn3–Mn4", "distance_Å": 2.82, "neighbours": 1, "J_meV": 2.56}, {"pair": "Mn3–Mn4", "distance_Å": 2.84, "neighbours": 1, "J_meV": 3.31}, {"pair": "Mn3–Mn4", "distance_Å": 5.65, "neighbours": 1, "J_meV": -1.61}, {"pair": "Mn2–Mn3", "distance_Å": 4.64, "neighbours": 1, "J_meV": 0.19}, {"pair": "Mn2–Mn3", "distance_Å": 5.45, "neighbours": 1, "J_meV": 0.08}, {"pair": "Mn2–Mn3", "distance_Å": 6.13, "neighbours": 1, "J_meV": 0.07}, {"pair": "Mn2–Mn3", "distance_Å": 6.14, "neighbours": 1, "J_meV": 0.07}, {"pair": "Mn1–Mn4", "distance_Å": 4.65, "neighbours": 1, "J_meV": 0.18}, {"pair": "Mn1–Mn4", "distance_Å": 5.44, "neighbours": 1, "J_meV": 0.08}, {"pair": "Mn1–Mn4", "distance_Å": 5.54, "neighbours": 1, "J_meV": -0.06}, {"pair": "Mn1–Mn4", "distance_Å": 6.13, "neighbours": 1, "J_meV": 0.08}, {"pair": "Mn1–Mn4", "distance_Å": 6.13, "neighbours": 1, "J_meV": 0.06}, {"pair": "Mn1–Mn4", "distance_Å": 7.4, "neighbours": 1, "J_meV": 0.02}, {"pair": "Mn2–Mn4", "distance_Å": 4.65, "neighbours": 1, "J_meV": 0.21}, {"pair": "Mn2–Mn4", "distance_Å": 5.43, "neighbours": 1, "J_meV": 0.06}, {"pair": "Mn2–Mn4", "distance_Å": 6.12, "neighbours": 1, "J_meV": 0.07}, {"pair": "Mn2–Mn4", "distance_Å": 6.14, "neighbours": 1, "J_meV": 0.07}, {"pair": "Mn1–Mn3", "distance_Å": 4.65, "neighbours": 1, "J_meV": 0.2}, {"pair": "Mn1–Mn3", "distance_Å": 5.43, "neighbours": 1, "J_meV": 0.06}, {"pair": "Mn1–Mn3", "distance_Å": 6.13, "neighbours": 2, "J_meV": 0.07}, {"pair": "Mn1–Mn1", "distance_Å": 4.9, "neighbours": 2, "J_meV": 0.53}, {"pair": "Mn1–Mn1", "distance_Å": 4.9, "neighbours": 2, "J_meV": 0.39}, {"pair": "Mn1–Mn1", "distance_Å": 4.9, "neighbours": 2, "J_meV": 0.28}, {"pair": "Mn2–Mn2", "distance_Å": 4.9, "neighbours": 2, "J_meV": 0.52}, {"pair": "Mn2–Mn2", "distance_Å": 4.9, "neighbours": 2, "J_meV": 0.36}, {"pair": "Mn2–Mn2", "distance_Å": 4.9, "neighbours": 2, "J_meV": 0.32}, {"pair": "Mn3–Mn3", "distance_Å": 4.9, "neighbours": 2, "J_meV": 0.53}, {"pair": "Mn3–Mn3", "distance_Å": 4.9, "neighbours": 2, "J_meV": 0.37}, {"pair": "Mn3–Mn3", "distance_Å": 4.9, "neighbours": 2, "J_meV": 0.32}, {"pair": "Mn4–Mn4", "distance_Å": 4.9, "neighbours": 2, "J_meV": 0.54}, {"pair": "Mn4–Mn4", "distance_Å": 4.9, "neighbours": 2, "J_meV": 0.39}, {"pair": "Mn4–Mn4", "distance_Å": 4.9, "neighbours": 2, "J_meV": 0.28}]}, "ground_state": {"method": "r²SCAN+U+rVV10", "program": "dft", "energy_above_hull_meV_per_atom": 56, "magnetic_order": "ferromagnetic", "kind_of_order_is_decided_in_this_method": false}, "notes_on_the_results": {"notes": ["They are fitted to E = −Σ J e·e over pairs of unit vectors, so a positive J favours parallel spins. There are 49 couplings, out to 7.4 Å, which take in those of longer bonds. Of the couplings, 11 are too small to tell from none, and taken as none. The fit has no separate term for 13 bonds within that reach, the shortest at 5.66 Å, so their couplings are either missing or taken in by others. The fit misses the energies by 0.02 meV per spin, where those energies span 8.3 meV per spin.", "All of one atom's couplings add up to: Mn1 +10.1, Mn2 +10.2, Mn3 +10.2, Mn4 +10.1 meV.", "Cooled in UppASD, the model ends in another collinear order, 0.02 meV per spin below this order. That gain is 0.4% of the cooled state's energy. In that state the Mn1–Mn4 pairs at 5.54 Å that are parallel in this order have a mean cosine of −1.00, and the Mn1–Mn4 pairs at 7.40 Å that are parallel in this order have a mean cosine of −1.00. The gain is under twice what the fit misses its own energies by, so it doesn't show which state is really lower.", "In a classical Monte Carlo (UppASD) the cooled state orders at 18 K, against 39 K in mean field. Since that state isn't the collinear order that was calculated, only the mean-field figure, which is nearly the same for both, is given as a value. In one direction its order has next to no stiffness, since its layers or chains are hardly coupled or since couplings cancel, and a lone layer or chain of such spins never quite orders. So the Monte Carlo's figure is only an estimate: the temperature at which the order spreads across the finite sample that was simulated, or across one of its layers. Whether and where the real crystal orders would depend on its anisotropy and on quantum fluctuations, which are left out.", "The remaining notes are on the crystal's structure and ground state.", "The crystal's relaxation moved far from the starting structure.", "The magnetic order is undecided, since the lowest states are too close to rank with confidence."]}, "run_times": {"this_property": ["r²SCAN+U+rVV10 single point, 93 runs (spin-polarised): from 22 s (19 atoms, 60 k-points) to 74 s (38 atoms, 30 k-points) on 16 vCPUs (AMD EPYC), summing to 81 min.", "UppASD, classical Heisenberg Monte Carlo temperature scan with the model's ground state (4 spins and 38 couplings per cell, supercells of some thousands of spins): 42 s on 16 vCPUs (Intel Xeon).", "Together these used 22 vCPU-hours."]}}